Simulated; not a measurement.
{"formula": "MgGa4Al", "space_group": "P-6m2", "property": "electric field gradients and quadrupole couplings", "method": {"name": "r²SCAN", "program": "dft", "known_error": "In our tests on 74 crystals, 83 quadrupole couplings of various elements lay typically 10% from the measured ones, and within 25% four times in five, though small ones can be far off."}, "notes": ["The gradients are for atoms at rest. Vzz is the tensor's principal value of largest size. A coupling is the size of eQVzz/h, for the isotope's tabulated quadrupole moment Q (Stone, IAEA, INDC(NDS)-0833, 2021). A site's number counts its element's sites in the structure's order."], "caution": "Some of these results are doubtful; see the notes after them.", "structure": {"cell": {"a": 4.296, "c": 6.859}, "sites": [["Mg", "1a", 0, 0, 0], ["Ga", "2h", "1/3", "2/3", 0.1977], ["Ga", "2i", "2/3", "1/3", 0.3084], ["Al", "1b", 0, 0, 0.5]], "relaxed_in": "r²SCAN", "starting_structure": "a calculated one from the Open Quantum Materials Database"}, "values": {"sites": {"Mg": {"Vzz_1e21_V_per_m2": 0.51, "asymmetry": 0.0, "isotope": "25Mg", "quadrupole_coupling_size_MHz": 2.46, "highest_NQR_line_MHz": 0.737}, "Ga1": {"Vzz_1e21_V_per_m2": 2.4, "asymmetry": 0.0, "isotope": "69Ga", "quadrupole_coupling_size_MHz": 9.92, "highest_NQR_line_MHz": 4.96}, "Ga2": {"Vzz_1e21_V_per_m2": 1.69, "asymmetry": 0.0, "isotope": "69Ga", "quadrupole_coupling_size_MHz": 6.98, "highest_NQR_line_MHz": 3.49}, "Al": {"Vzz_1e21_V_per_m2": 0.74, "asymmetry": 0.0, "Vzz_axis": "along c", "isotope": "27Al", "quadrupole_coupling_size_MHz": 2.64, "highest_NQR_line_MHz": 0.792}}}, "ground_state": {"method": "r²SCAN", "program": "dft", "energy_above_hull_meV_per_atom": 87, "magnetic_order": "none"}, "notes_on_the_results": {"notes": ["By Löwdin's projections, Al's p orbital along the axis of Vzz holds 0.54 electrons, and the two across it 0.53 each on average. These counts move charge from anions to cations, so they compare only between sites with like neighbours, and to about 0.03 electron. In our tests an imbalance of under 0.2 electron followed the gradient poorly.", "At Mg, Ga1 and Ga2, a coarser mesh of k-points may change the gradient by up to a quarter, or by 0.04 × 10²¹ V/m² where it is small."]}, "run_times": {"this_property": ["r²SCAN single point with electric field gradients, 2 runs (6 atoms): 57 s (2,250 k-points) and 61 s (4,332 k-points) on 4 vCPUs (Intel Xeon).", "r²SCAN single point (6 atoms, 1,008 k-points): 37 s on 4 vCPUs (Intel Xeon).", "Together these used 10 vCPU-minutes."]}}